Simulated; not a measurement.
{"formula": "Ta6C5", "space_group": "C2/m", "property": "orbital make-up of the electronic states", "method": {"name": "r²SCAN, with Löwdin's projections of the states", "program": "our DFT code", "known_error": "In our tests on 61 crystals, our DFT code and VASP agreed within 0.05 eV on a centre and 1 point on a share nine times in ten, but another choice of orbitals often changes a share by 10 to 60% of itself, and typically moves a centre by 0.1 eV, or by 0.3 for an early metal's d and 0.7 for a metal's p."}, "notes": ["Our DFT code projects the states on free atoms' orbitals, made orthogonal by Löwdin's method, and our own script averages over energy, so counts and shares are approximate.", "A shell's centre is the mean energy of the middle 80% of its filled states, over all its element's atoms, and its marks are the means around their 10% and 90% points. Its count includes its share of the bonds, so a formally empty shell has one too.", "Energies are from the Fermi level, and states are counted down to −17 eV. A shell may have gaps between its marks, so its centre is a mean and needn't be a level. Weight in a distant band can pull a mark far out, and the centre too.", "Densities of states are of both spins, and are converged to about 5%, except beside narrow peaks and in dips. Those at the Fermi level are averaged over about 0.1 eV, so beside a steep edge they take in its tail.", "The rest of the states lies in shells that aren't named, such as most elements' outer s, or in no orbital, as between the atoms. Most metals' empty p shells aren't projected on, so their neighbours' counts and shares take in part of that weight.", "These states are calculated without spin–orbit coupling, which would split Ta 5d."], "structure": {"cell": {"a": 5.447, "b": 9.44, "c": 5.439, "beta": 109.72}, "sites": [["Ta", "4i", 0.2392, 0, 0.7607], ["Ta", "8j", 0.2439, 0.174, 0.2481], ["C", "2a", 0, 0, 0], ["C", "4g", 0, 0.3328, 0], ["C", "4h", 0, 0.1642, 0.5]], "relaxed_in": "r²SCAN", "starting_structure": "a calculated one, made by putting other elements into a structure from the Materials Project or the Crystallography Open Database and relaxing it with the learned potential PET-OMat"}, "values": {"filled_shells": {"Ta 5d": {"electrons_per_atom": 3.8, "centre_eV": null, "lower_mark_eV": null, "upper_mark_eV": -1.0}, "C 2p": {"electrons_per_atom": 3.3, "centre_eV": -5.29, "lower_mark_eV": -7.4, "upper_mark_eV": -3.0}}, "states_at_the_fermi_level_per_eV_per_atom": 0.3, "mean_states_per_eV_per_atom_in_ranges_from_the_fermi_level": {"−1.5 to 0 eV": 0.26, "−0.3 to 0 eV": 0.27, "0 to 0.3 eV": 0.33, "0 to 1.5 eV": 0.41}, "shares_at_the_fermi_level_percent": {"Ta 5d": 77, "C 2p": 18, "the rest": 5}, "states_at_the_fermi_level_per_eV_per_atom_of_its_element": {"Ta 5d": 0.43, "C 2p": 0.12}}, "ground_state": {"method": "r²SCAN", "program": "our DFT code", "energy_above_hull_meV_per_atom": 0, "magnetic_order": "none"}, "notes_on_the_results": {"notes": ["Part of Ta 5d lies far down, among the s bands, which pull its lower mark down to −10.4 eV, and can pull its centre too, which comes out at −4.57 eV, so neither is given as a value.", "Within 1.5 eV of the Fermi level the density of states, per eV and atom and averaged over about 0.1 eV, is highest (0.52) at the upper end of that range. Within 1.5 eV of the Fermi level it is lowest (0.12) at −0.75 eV."]}, "run_times": {"this_property": ["Our DFT code, r²SCAN single point with density of states (11 atoms, 448 k-points, 2,925-point k-mesh for the density of states): 33 s on 16 vCPUs (AMD EPYC)."]}}